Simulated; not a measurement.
{"formula": "MgGeN2", "space_group": "Pna2_1", "property": "spin–orbit splittings at the band edges", "method": {"name": "r²SCAN with spin–orbit coupling", "program": "dft", "known_error": "In our tests on 11 semiconductors with no atom heavier than tellurium, r²SCAN's split-off energies were typically 5% under the measured ones (in Carrier and Wei, arXiv:cond-mat/0403409), while its gaps are usually too narrow, and its spin splittings have had only one test against measurement (Sakano et al., arXiv:1205.3005)."}, "notes": ["The bands, and so the gap, were made self-consistent with spin–orbit coupling, with no atom moved.", "The remaining notes are on the crystal's structure and ground state.", "The gap in r²SCAN is typically 20 to 30% too narrow, by our tests."], "values": {"r²SCAN_gap_without_the_coupling_eV": 3.35, "r²SCAN_gap_with_the_coupling_eV": 3.35, "valence_top_at": "Γ", "conduction_bottom_at": "Γ", "valence_spin_splitting_meV": 1, "valence_spin_splitting_coefficient_α_eV_Å": "under 0.05", "conduction_spin_splitting_meV": 0, "conduction_spin_splitting_coefficient_α_eV_Å": "under 0.05"}, "measured": ["Measured on MgGeN2 (Pna21): band gap 4.28 eV (film, optical transmittance)."], "structure": {"cell": {"a": 5.498, "b": 6.606, "c": 5.171}, "sites": [["Mg", "4a", 0.0849, 0.1234, 0], ["Ge", "4a", 0.0736, 0.6258, 0.0078], ["N", "4a", 0.0598, 0.6066, 0.3673], ["N", "4a", 0.1006, 0.1439, 0.406]], "relaxed_in": "r²SCAN", "starting_structure": "a calculated one from the Materials Project"}, "ground_state": {"method": "r²SCAN", "program": "dft", "energy_above_hull_meV_per_atom": 0, "magnetic_order": "none"}, "notes_on_the_results": {"notes": ["Without the coupling, neither edge is a threefold level that lies clear of the other bands, so no split-off energy is given.", "Spins at the valence edge: the band's two branches lie within 1 meV of each other. Near Γ they have no splitting that is linear in k, or one with a coefficient under 0.05 eV Å.", "Spins at the conduction edge: the band's two branches lie within 1 meV of each other. Near Γ they have no splitting that is linear in k, or one with a coefficient under 0.05 eV Å.", "The remaining notes are on the crystal's structure and ground state.", "An estimate puts this formula's other structure higher. It rests on a stored DFT result in the DFT code's r²SCAN+rVV10, shifted by a fit to the scale of the DFT code's r²SCAN. Only the shift depends on a structure that a learned potential relaxed."]}, "run_times": {"this_property": ["r²SCAN+SOC single point with band energies (16 atoms, 54 k-points, with a search for the band edges): 3.1 min on 16 vCPUs (Intel Xeon)."]}}